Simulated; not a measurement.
{"formula": "AcScWO6", "space_group": "P-31c", "property": "orbital make-up of the electronic states", "method": {"name": "r²SCAN, with Löwdin's projections of the states", "program": "our DFT code", "known_error": "In our tests on 61 crystals, our DFT code and VASP agreed within 0.05 eV on a centre and 1 point on a share nine times in ten, but another choice of orbitals often changes a share by 10 to 60% of itself, and typically moves a centre by 0.1 eV, or by 0.3 for an early metal's d and 0.7 for a metal's p."}, "notes": ["Our DFT code projects the states on free atoms' orbitals, made orthogonal by Löwdin's method, and our own script averages over energy, so counts and shares are approximate.", "A shell's centre is the mean energy of the middle 80% of its filled states, over all its element's atoms, and its marks are the means around their 10% and 90% points. Its count includes its share of the bonds, so a formally empty shell has one too.", "What a shell has below the lowest energy that is counted, as in the 2s bands of N, O and F, is left out, so its count can be short.", "Energies are from the valence-band top, and states are counted down to −12 eV. A shell may have gaps between its marks, so its centre is a mean and needn't be a level. Weight in a distant band can pull a mark far out, and the centre too.", "The shares of the highest filled and the lowest empty state are means over any states that are degenerate with them. Those within 0.3 eV can differ, since a flatter band nearby can outweigh that state.", "The rest of the states lies in shells that aren't named, such as most elements' outer s, or in no orbital, as between the atoms. Most metals' empty p shells aren't projected on, so their neighbours' counts and shares take in part of that weight.", "The d shells of Sc and Ac are wide enough to take in part of the neighbours' states, so their weight in the filled states can be too high.", "The f shell of Ac is empty in the free atom, so its count is mixed in from other states, and its weight in the filled states depends much on the projection.", "These states are calculated without spin–orbit coupling, which would split W 5d.", "The remaining notes are on the crystal's structure and ground state.", "In a wide-gap oxide of Ti, V, Nb, Ta, Mo or W, the gap in r²SCAN is typically 0 to 15% below the measured edge of absorption, by our tests.", "With spin–orbit coupling a gap in r²SCAN is usually too narrow, so it needn't be nearer the real one than the gap without."], "structure": {"cell": {"a": 5.343, "c": 10.571}, "sites": [["Sc", "2c", "1/3", "2/3", 0.25], ["Ac", "2b", 0, 0, 0], ["W", "2d", "2/3", "1/3", 0.25], ["O", "12i", 0.0234, 0.3877, 0.6464]], "relaxed_in": "r²SCAN", "starting_structure": "a calculated one from the Alexandria database"}, "values": {"filled_shells": {"Sc 3d": {"electrons_per_atom": 1.2, "centre_eV": -2.44, "lower_mark_eV": -4.2, "upper_mark_eV": -0.8}, "Ac 6d": {"electrons_per_atom": 0.9, "centre_eV": -2.63, "lower_mark_eV": -4.4, "upper_mark_eV": -0.8}, "Ac 5f": {"electrons_per_atom": 0.4, "centre_eV": -1.91, "lower_mark_eV": -4.0, "upper_mark_eV": -0.5}, "W 5d": {"electrons_per_atom": 3.0, "centre_eV": -4.03, "lower_mark_eV": -4.4, "upper_mark_eV": -3.1}, "O 2p": {"electrons_per_atom": 4.9, "centre_eV": -1.95, "lower_mark_eV": -4.2, "upper_mark_eV": -0.5}}, "shares_within_0.3_eV_of_the_valence_band_top_percent": {"O 2p": 94, "Ac 5f": 1, "Ac 6d": 1, "Sc 3d": 1, "the rest": 3}, "shares_within_0.3_eV_of_the_conduction_band_bottom_percent": {"W 5d": 61, "O 2p": 23, "Ac 6d": 7, "Sc 3d": 4, "Ac 5f": 1, "the rest": 4}, "shares_of_the_highest_filled_state_percent": {"O 2p": 92, "Ac 5f": 2, "the rest": 6}, "shares_of_the_lowest_empty_state_percent": {"W 5d": 66, "O 2p": 16, "Ac 6d": 13, "Sc 3d": 2, "the rest": 4}}, "ground_state": {"method": "r²SCAN", "program": "our DFT code", "energy_above_hull_meV_per_atom": 34, "magnetic_order": "none"}, "run_times": {"this_property": ["Our DFT code, r²SCAN single point with density of states (18 atoms, 108 k-points, 864-point k-mesh for the density of states): 13 s on 16 vCPUs (AMD EPYC)."]}}